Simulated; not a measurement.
{"title": "GeCl₃* → GeCl₂* + Cl*, at the two atoms of one dimer (Si–GeCl₃ and Si–Cl) on Si(001)-2×1", "sort": "decomposition of an adsorbed fragment", "process": "epitaxy on Si from the vapour, or its doping, pretreatment or contamination", "equation": "GeCl₃* → GeCl₂* + Cl*", "surface": "Si(001)-2×1: rows of dimers, eight to a cell. It is clean but for the reacting site. The site is the two atoms of one dimer (Si and Si), of which the first bears GeCl₃ and the second Cl. In the equation, * marks a group on the surface.", "series": [{"series": "decomposition of an adsorbed fragment, as the reaction changes (crystal: Si; face: (001)-2×1; cover of the other sites: none; site: the two atoms of one dimer; other atom's group: Cl)", "what_changes": "the reaction", "here": "GeCl₃* → GeCl₂* + Cl*, at the two atoms of one dimer (Si–GeCl₃ and Si–Cl)"}, {"series": "decomposition of an adsorbed fragment, as the crystal changes (reaction: GeCl₃* → GeCl₂* + Cl*; face: (001)-2×1; cover of the other sites: none; site: the two atoms of one dimer; other atom's group: Cl)", "what_changes": "the crystal", "here": "Si, at the two atoms of one dimer (Si–GeCl₃ and Si–Cl)"}, {"series": "decomposition of an adsorbed fragment, as the crystal changes (reaction: GeCl₃* → GeCl₂* + Cl*; face: (001)-2×1; cover of the other sites: none; other atom's group: Cl; strain: that of growth on Si; at the two atoms of one dimer (Si–GeCl₃ and Si–Cl))", "what_changes": "the crystal", "here": "Si"}, {"series": "decomposition of an adsorbed fragment, as the site changes (reaction: GeCl₃* → GeCl₂* + Cl*; crystal: Si; face: (001)-2×1; cover of the other sites: none; other atom's group: Cl)", "what_changes": "the site", "here": "at the two atoms of one dimer (Si–GeCl₃ and Si–Cl)"}, {"series": "decomposition of an adsorbed fragment, as the top layers change (reaction: GeCl₃* → GeCl₂* + Cl*; crystal: Si; face: (001)-2×1; cover of the other sites: none; site: the two atoms of one dimer; other atom's group: Cl)", "what_changes": "the top layers", "here": "the crystal's own, at the two atoms of one dimer (Si–GeCl₃ and Si–Cl)"}], "method": {"slab": "The slab has 7 atomic layers, and was built at the bulk's r²SCAN+rVV10 lattice constants. Its lowest two layers are held, as is the underside's ending of H. The top's reconstruction and cover were chosen, and weren't tested against others. For this record DFT relaxed all but the 64 held atoms of the slab's 149 (GeSi₁₁₂H₃₂Cl₄), in a periodic cell of 15.37 by 15.37 Å at 90° (2.36 nm²) that is 25 Å high.", "dft": "Plane-wave PAW DFT in our DFT code, with a cutoff of 510 eV (around which the plane waves fade out), the single k-point (0.25, 0.25), Gaussian smearing of 0.02 eV and a dipole correction. Structures were converged on r²SCAN+rVV10's own forces, to 0.03 eV/Å unless a doubt says otherwise, by our optimiser, in which a learned potential only chooses the next point. Each energy is then a single point with a search for lower electronic states, magnetic ones included. The values in HSE06-D3(BJ), rev-vdW-DF2 and RPBE are such single points on r²SCAN+rVV10's structures, and not those methods' own minima or saddles. RPBE has no dispersion term, so can put a state that dispersion binds, as it does a large adsorbed molecule, far too high.", "search": "Paths were searched with the potential PET-MAD (PET-MAD-S 1.6, learned from r²SCAN without spin), with D3(BJ) added. From 16 choices of reacting atoms it relaxed 164 poses with the bonds half made, tried to climb from 22 of them to saddles, and drove the bonds from 26 other starts, and found 5 paths, repeats included. The choices were of these sorts: the group's Cl moves to a surface Si atom that is two bonds from its site, and its Ge atom bonds to a surface Si atom that is bonded to its site; the group's Cl moves to a surface Si atom that is two bonds from its site, and its Ge atom bonds to a surface Si atom that is two bonds from its site; the group's Cl moves to a surface Si atom that is two bonds from its site, and its Ge atom bonds to a surface Si atom that is three or more bonds from its site; the group's Cl moves to a surface Si atom that is three or more bonds from its site, and its Ge atom bonds to a surface Si atom that is bonded to its site; the group's Cl moves to a surface Si atom that is three or more bonds from its site, and its Ge atom bonds to a surface Si atom that is two bonds from its site; the group's Cl moves to a surface Si atom that is three or more bonds from its site, and its Ge atom bonds to a surface Si atom that is three or more bonds from its site. 2 of the lowest paths were then tried in DFT. The record gives one that runs downhill from the gas if there is one, and otherwise the lowest, preferring those without side reactions. Each saddle has a negative curvature in DFT, and was followed down on both sides. A lower path, or another reaction altogether, may exist.", "zero_point_terms": "They are harmonic, from the vibrations of 13 atoms at and around the reacting bonds, with all the others held. Each is for r²SCAN+rVV10's own states, and needn't suit a method whose value is between others.", "warnings": "The optimiser's points go through the program's interface for dynamics, which can warn of a trajectory's energy whenever the search jumps to an unrelated structure. A real change of electronic state at a given structure shows against its single point, and is then listed as a doubt."}, "known_errors": ["This sort of step missed our check against measurements. Against a barrier that we estimated from the measured lifetime of SiH₃ on Si(001) and an assumed prefactor, with zero-point terms added and the lowest of our mechanisms, r²SCAN+rVV10 was 0.34 eV too low (36% of its size). On the same structures the error was 0.34 eV (37%) in HSE06-D3(BJ), 0.53 eV (56%) in rev-vdW-DF2, 0.40 eV (43%) in RPBE.", "In 94 random steps of this kind, a second search with two to four times the tries found a path more than 0.1 eV lower, or one with no barrier, in 6, where barriers averaged 1.0 eV. Six slower ones hadn't ended, and neither search can find a mechanism that wasn't among its routes.", "On our structures, mostly of non-metals, VASP's single points repeated 133 of r²SCAN+rVV10's barriers to 0.008 eV on average (1% of their mean size), and 159 reaction energies to 0.012 eV (1%). A finer k-mesh moved such values by under 0.01 eV on average (under 1%), and by 0.17 eV at most.", "Energies are electronic ones, extrapolated to no smearing, with no zero-point, thermal or entropy terms and no spin–orbit coupling. They hold for this slab and coverage, and the slab's size wasn't varied for this case."], "doubts": ["Some of these results are doubtful; see the notes after them."], "reacting_bonds": {"site_and_mechanism": "the group's Cl moves to a surface Si atom that is two bonds from its site, and its Ge atom bonds to a surface Si atom that is two bonds from its site", "bonds_to_form": ["Cl148–Si7", "Ge146–Si15"], "bonds_to_break": ["Ge146–Cl148"]}, "outcome": "One saddle was found on the path.", "values": [{"quantity": "barrier", "definition": "The energy of the saddle less that of the path's start. In RPBE, another of the path's saddles or minima gives a larger value, which is the one given.", "eV": {"r²SCAN+rVV10": 0.35, "HSE06-D3(BJ)": 0.35, "rev-vdW-DF2": 0.27, "RPBE": 0.23}, "agreement": "The slab's 3 methods with dispersion span 0.08 eV, or 23% of r²SCAN+rVV10's value.", "zero_point_term_to_add_eV": {"r²SCAN+rVV10": -0.01}}, {"quantity": "reverse barrier", "definition": "The energy of the saddle less that of the path's end.", "eV": {"r²SCAN+rVV10": 1.4, "HSE06-D3(BJ)": 1.33, "rev-vdW-DF2": 0.98, "RPBE": 1.05}, "agreement": "The slab's 3 methods with dispersion span 0.42 eV, or 30% of r²SCAN+rVV10's value.", "zero_point_term_to_add_eV": {"r²SCAN+rVV10": -0.03}}, {"quantity": "reaction energy", "definition": "The energy of the path's end less that of the surface before the step. It's negative where the step releases energy. The product is the minimum in which this path ends, and may not be the lowest.", "eV": {"r²SCAN+rVV10": -1.12, "HSE06-D3(BJ)": -1.01, "rev-vdW-DF2": -0.83, "RPBE": -0.82}, "agreement": "The slab's 3 methods with dispersion agree on the sign, and span 0.29 eV, or 26% of r²SCAN+rVV10's value. RPBE, without dispersion, has the same sign as r²SCAN+rVV10.", "zero_point_term_to_add_eV": {"r²SCAN+rVV10": 0.02}}, {"quantity": "reaction energy to the lowest product found", "definition": "The same equation's energy, to the lowest product of a separate search over sites and conformers, which a learned potential proposed and DFT relaxed. No path to that product was calculated. This case's series take this value. Its route or site, before it relaxed: the group's Cl moves to a surface Si atom that is three or more bonds from its site, and its Ge atom bonds to a surface Si atom that is two bonds from its site. In it Si15 is bonded to Si27, Si16, Si31 and Ge146; Si16 is bonded to Cl149, Si28, Si32 and Si15; Ge146 is bonded to Cl148, Cl147, Si11 and Si15; Cl149 is bonded to Si16.", "eV": {"r²SCAN+rVV10": -1.23, "HSE06-D3(BJ)": -1.17, "rev-vdW-DF2": -1.15, "RPBE": -1.06}, "agreement": "The slab's 3 methods with dispersion agree on the sign, and span 0.08 eV, or 7% of r²SCAN+rVV10's value. RPBE, without dispersion, has the same sign as r²SCAN+rVV10."}], "rate_constants": {"about": "log₁₀ of rates in s⁻¹ over one saddle at one site, by harmonic transition-state theory. Each takes its method's energies, and r²SCAN+rVV10's quantum vibrations of the atoms that the zero-point terms cover, with those under 50 cm⁻¹ raised to that. The spread is that of the methods with dispersion. It isn't the whole error, since tunnelling, other paths, anharmonic motion and the other atoms' entropy are left out. None is given where a barrier is too low for the theory, or from a molecule that the method binds by under 3kT. They haven't been checked against measurements, and aren't rates of growth or etching.", "tables": [{"of": "From the path's start over the saddle.", "rates": [{"celsius": 400, "log10_per_second": {"r²SCAN+rVV10": 10.4, "HSE06-D3(BJ)": 10.5, "rev-vdW-DF2": 11.1, "RPBE": 11.5}, "spread_in_decades": 0.7}, {"celsius": 600, "log10_per_second": {"r²SCAN+rVV10": 11.1, "HSE06-D3(BJ)": 11.1, "rev-vdW-DF2": 11.5, "RPBE": 11.8}, "spread_in_decades": 0.4}, {"celsius": 800, "log10_per_second": {"r²SCAN+rVV10": 11.4, "HSE06-D3(BJ)": 11.5, "rev-vdW-DF2": 11.8, "RPBE": 12.1}, "spread_in_decades": 0.4}, {"celsius": 1000, "log10_per_second": {"r²SCAN+rVV10": 11.7, "HSE06-D3(BJ)": 11.7, "rev-vdW-DF2": 12.0, "RPBE": 12.2}, "spread_in_decades": 0.3}]}, {"of": "Backwards from the path's end over the saddle.", "rates": [{"celsius": 400, "log10_per_second": {"r²SCAN+rVV10": 2.8, "HSE06-D3(BJ)": 3.3, "rev-vdW-DF2": 5.9, "RPBE": 5.4}, "spread_in_decades": 3.1}, {"celsius": 600, "log10_per_second": {"r²SCAN+rVV10": 5.2, "HSE06-D3(BJ)": 5.6, "rev-vdW-DF2": 7.6, "RPBE": 7.2}, "spread_in_decades": 2.4}, {"celsius": 800, "log10_per_second": {"r²SCAN+rVV10": 6.7, "HSE06-D3(BJ)": 7.0, "rev-vdW-DF2": 8.6, "RPBE": 8.3}, "spread_in_decades": 1.9}, {"celsius": 1000, "log10_per_second": {"r²SCAN+rVV10": 7.7, "HSE06-D3(BJ)": 8.0, "rev-vdW-DF2": 9.4, "RPBE": 9.1}, "spread_in_decades": 1.7}]}]}, "notes": ["HSE06-D3(BJ)'s values are less sure, since the program warned of the surface before the step, the path's start, the saddle and the path's end (dispersion reference change)."], "states": {"about": "All of these are r²SCAN+rVV10's, unless a key names another method. An atom's number is its place in the cell, and a bonded neighbour is any atom within about 1.3 times the sum of the covalent radii, which at a saddle can be a mere contact. Energies count from the surface before the step, with any arriving gas far away. An imaginary wavenumber is from DFT's curvature along a direction that the optimiser's model gave, so its size is a lower limit. Bader's charges are left out where their basins were doubtful, and on a slab with covalent bonds between like atoms, where their signs can mislead. Löwdin's are on another scale, and are too positive by the electrons that their orbitals miss, as their mean shows. Atoms' moments are Hirshfeld's. A slab's gap and edges are those of the whole thin slab at its k-points, surface states and underside included, so they aren't the material's own. Those points omit Γ, so they can overstate even the slab's gap, and serve only to compare states. The dipole is the whole cell's, and is positive where its positive end is on top.", "in_order": [{"state": "the surface before the step", "is": "a minimum", "energy_eV": 0.0, "lengths_Å": {"Cl148–Si7": 4.39, "Ge146–Si15": 4.72, "Ge146–Cl148": 2.15}, "bonded_neighbours_Å": {"Si7": "Si8 2.32, Si19 2.33, Si23 2.34", "Si15": "Si16 2.32, Si31 2.33, Si27 2.34", "Ge146": "Cl148 2.15, Cl149 2.15, Cl147 2.18, Si11 2.37", "Cl148": "Ge146 2.15"}, "loewdin_charges_e": {"Si7": 0.24, "Si15": 0.24, "Ge146": 0.79, "Cl148": -0.22, "mean of all atoms": 0.04}, "gap_eV": {"r²SCAN+rVV10": 0.65, "HSE06-D3(BJ)": 1.03}, "band_edges_from_the_vacuum_eV": {"r²SCAN+rVV10": {"highest_filled": -5.62, "lowest_empty": -4.97}, "HSE06-D3(BJ)": {"highest_filled": -5.8, "lowest_empty": -4.77}}, "dipole_e_Å": -0.69}, {"state": "the path's start", "is": "a minimum", "energy_eV": -0.08, "lengths_Å": {"Cl148–Si7": 2.31, "Ge146–Si15": 5.01, "Ge146–Cl148": 2.41}, "bonded_neighbours_Å": {"Si7": "Cl148 2.31, Si23 2.35, Si19 2.38, Si8 2.41", "Si15": "Si16 2.30, Si27 2.37, Si31 2.40", "Ge146": "Cl149 2.13, Cl147 2.16, Cl148 2.41, Si11 2.42", "Cl148": "Si7 2.31, Ge146 2.41"}, "loewdin_charges_e": {"Si7": 0.28, "Si15": -0.12, "Ge146": 0.74, "Cl148": -0.11, "mean of all atoms": 0.04}, "gap_eV": {"r²SCAN+rVV10": 0.61, "HSE06-D3(BJ)": 0.98}, "dipole_e_Å": -0.4}, {"state": "the saddle", "is": "a saddle", "energy_eV": 0.28, "lengths_Å": {"Cl148–Si7": 2.12, "Ge146–Si15": 4.03, "Ge146–Cl148": 3.61}, "angles_deg": {"Ge146–Cl148–Si7": 101, "Cl148–Ge146–Si15": 153}, "imaginary_wavenumber_per_cm": 69, "bonded_neighbours_Å": {"Si7": "Cl148 2.12, Si23 2.35, Si19 2.38, Si8 2.43", "Si15": "Si16 2.32, Si27 2.38, Si31 2.42", "Ge146": "Cl149 2.12, Cl147 2.14, Si11 2.41", "Cl148": "Si7 2.12"}, "loewdin_charges_e": {"Si7": 0.36, "Si15": -0.15, "Ge146": 0.73, "Cl148": -0.25, "mean of all atoms": 0.04}, "gap_eV": {"r²SCAN+rVV10": 0.52, "HSE06-D3(BJ)": 0.87}, "dipole_e_Å": -0.36}, {"state": "the path's end", "is": "a minimum", "energy_eV": -1.12, "lengths_Å": {"Cl148–Si7": 2.07, "Ge146–Si15": 2.5, "Ge146–Cl148": 5.74}, "bonded_neighbours_Å": {"Si7": "Cl148 2.07, Si23 2.36, Si19 2.37, Si8 2.40", "Si15": "Si27 2.35, Si16 2.39, Si31 2.41, Ge146 2.50", "Ge146": "Cl149 2.17, Cl147 2.19, Si11 2.48, Si15 2.50", "Cl148": "Si7 2.07"}, "loewdin_charges_e": {"Si7": 0.39, "Si15": 0.03, "Ge146": 0.56, "Cl148": -0.22, "mean of all atoms": 0.04}, "moments_muB": {"cell": 0.0, "Si8": -0.58, "Si16": 0.57}, "gap_eV": {"r²SCAN+rVV10": 0.66, "HSE06-D3(BJ)": 1.04}, "dipole_e_Å": -0.71}]}, "structures": {"about": "Positions in Å of the reacting groups and the atoms that hold them, with the vacuum along +z. The slab is periodic in its plane, so two bonded atoms may be printed a cell apart. The minima and saddles are r²SCAN+rVV10's.", "the path's start": "Si7 8.60 3.91 14.82; Si8 10.96 3.90 15.32; Si11 8.45 7.64 14.79; Si15 8.24 11.56 15.22; Si16 10.43 11.53 14.54; Si19 7.79 1.89 13.86; Si23 7.82 5.74 13.58; Si27 7.77 9.70 13.82; Si31 7.80 13.47 13.85; Ge146 7.50 6.88 16.88; Cl147 5.35 7.13 17.00; Cl148 7.58 4.48 16.82; Cl149 8.22 7.18 18.86", "the saddle": "Si7 8.52 3.87 14.99; Si8 10.93 3.89 15.34; Si11 8.48 7.67 14.67; Si15 8.23 11.48 15.22; Si16 10.45 11.53 14.54; Si19 7.80 1.90 13.86; Si23 7.79 5.67 13.67; Si27 7.78 9.70 13.72; Si31 7.79 13.44 13.87; Ge146 7.53 7.88 16.87; Cl147 5.39 8.07 16.98; Cl148 7.54 4.26 16.83; Cl149 8.20 7.72 18.87", "the path's end": "Si7 8.35 3.84 15.00; Si8 10.76 3.86 14.96; Si11 8.43 7.84 14.95; Si15 8.38 11.36 14.96; Si16 10.77 11.46 14.93; Si19 7.78 1.87 13.83; Si23 7.75 5.81 13.86; Si27 7.84 9.60 13.51; Si31 7.77 13.45 13.92; Ge146 7.83 9.57 16.62; Cl147 5.66 9.45 16.85; Cl148 7.63 3.84 16.95; Cl149 8.62 9.61 18.63"}, "notes_on_the_results": {"doubts": ["As relaxed, the path's start differs from the surface as it was built and described: it has gained 1 Si–Cl bond.", "The program warned of the lowest product in HSE06-D3(BJ) (dispersion reference change).", "A lower electronic state turned up at the path's end, and was relaxed there. The path itself was followed in a higher one."]}, "run_times": ["relaxations with the learned potential PET-MAD and D3(BJ) (149 atoms): 61 s on 8 vCPUs (Intel Xeon).", "r²SCAN+rVV10 relaxation in our DFT code, with the learned potential PET-MAD choosing the steps, 16 runs (149 to 151 atoms): 82 to 2,266 s each on 16 vCPUs (AMD EPYC, Intel Xeon).", "r²SCAN+rVV10 single point in our DFT code, with a search for lower electronic states, 22 runs (149 atoms): 187 to 1,566 s each on 16 vCPUs (AMD EPYC, AMD EPYC 9755, Intel Xeon).", "search for the step's paths with the learned potential PET-MAD and D3(BJ) (149 atoms): 4,327 s on 16 vCPUs (Intel Xeon).", "r²SCAN+rVV10 search for saddles and their ends in our DFT code, with the learned potential PET-MAD choosing the steps, 2 runs (149 atoms): 1,140 to 1,267 s each on 16 vCPUs (Intel Xeon).", "rev-vdW-DF2 single point in our DFT code, with a search for lower electronic states, 2 runs (149 atoms): 177 to 368 s each on 16 vCPUs (Intel Xeon).", "RPBE single point in our DFT code, with a search for lower electronic states, 2 runs (149 atoms): 50 to 195 s each on 16 vCPUs (AMD EPYC, Intel Xeon).", "HSE06-D3(BJ) single point in our DFT code, with a search for lower electronic states (149 atoms): 809 s on 16 vCPUs (AMD EPYC).", "rev-vdW-DF2 single points on 3 structures in our DFT code, with a search for lower electronic states (149 atoms): 336 s on 16 vCPUs (Intel Xeon).", "RPBE single points on 3 structures in our DFT code, with a search for lower electronic states (149 atoms): 282 s on 16 vCPUs (AMD EPYC).", "HSE06-D3(BJ) single points on 3 structures in our DFT code, with a search for lower electronic states (149 atoms): 1,732 s on 16 vCPUs (AMD EPYC).", "r²SCAN+rVV10 force constants by finite differences in our DFT code, 6 runs (149 atoms): 976 to 8,835 s each on 16 vCPUs (AMD EPYC, AMD EPYC 9755, Intel Xeon).", "rev-vdW-DF2 single points on 2 structures in our DFT code, with a search for lower electronic states (149 atoms): 294 s on 16 vCPUs (AMD EPYC).", "RPBE single points on 2 structures in our DFT code, with a search for lower electronic states (149 atoms): 326 s on 16 vCPUs (AMD EPYC).", "HSE06-D3(BJ) single points on 2 structures in our DFT code, with a search for lower electronic states (149 atoms): 55 s on one H100.", "search for the lowest product with the learned potential PET-MAD and D3(BJ) (149 atoms): 735 s on 16 vCPUs (AMD EPYC).", "HSE06-D3(BJ) single point in our DFT code, with a search for lower electronic states (149 atoms): 22 s on one H100."]}